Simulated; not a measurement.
{"formula": "EuAgP4O12", "space_group": "P2_1/c", "property": "Mössbauer parameters", "of": {"nucleus": "151Eu"}, "method": {"name": "r²SCAN", "program": "dft", "known_error": "In our tests its isomer shifts missed 26 measured ones by 1.3 mm/s on average, of a range of 14."}, "notes": ["The parameters are for atoms at rest. Velocities are for the γ ray of 21.54 keV. The coupling is eQVzz, for the ground level's tabulated quadrupole moment Q of +903 mb (Stone, IAEA, INDC(NDS)-0833, 2021).", "The isomer shift is against EuF₃, from the density at the nucleus by a straight line that is fitted to the measured shifts of 26 sites. It spreads the shifts of Eu(II) about half as widely again as they are measured. For Eu(III) it has held only in oxides and a fluoride. Beside Cl and Br, r²SCAN left that ion partly divalent, and its shift 4 mm/s too low. We haven't compared this nucleus's calculated couplings with measured ones.", "Spin–orbit coupling is left out, which can move the gradients at and beside Eu. In our tests it moved some heavy elements' by next to nothing, and Bi's in Bi₂Se₃ by over half.", "The gradients are those of the magnetic state, whose order, uneven filling of the orbitals or slight distortion can give a site a gradient or an asymmetry that the structure's symmetry forbids.", "The remaining notes are on the crystal's structure and ground state.", "r²SCAN puts Eu's filled 4f levels too high, which narrows the gap of a compound of divalent Eu or closes it, and its volume can be 5% too small. It also binds trivalent Eu too weakly, by about 0.6 eV for each Eu atom beyond its usual error, in our test against measurement.", "Beside the open 4f shell of trivalent Ce, Eu or Yb, the gap in r²SCAN usually opens at the 4f levels, and was 4 to 8 times too narrow in our tests on five oxides.", "r²SCAN can choose the wrong magnetic order, or give one to a crystal that really has none."], "caution": "The crystal's structure or ground state is in some doubt; see the notes after the results.", "structure": {"cell": {"a": 7.245, "b": 13.119, "c": 12.327, "beta": 126.63}, "sites": [["Ag", "4e", 0.0667, 0.2233, 0.0652], ["Eu", "4e", 0.4908, 0.2173, 0.9772], ["P", "4e", 0.0322, 0.5898, 0.7992], ["P", "4e", 0.0476, 0.6273, 0.1962], ["P", "4e", 0.3609, 0.6145, 0.7375], ["P", "4e", 0.5015, 0.6006, 0.2543], ["O", "4e", 0.0856, 0.0216, 0.3655], ["O", "4e", 0.114, 0.2107, 0.3916], ["O", "4e", 0.1241, 0.5801, 0.7095], ["O", "4e", 0.1653, 0.6309, 0.3445], ["O", "4e", 0.1772, 0.662, 0.9143], ["O", "4e", 0.2201, 0.108, 0.794], ["O", "4e", 0.2331, 0.6236, 0.1653], ["O", "4e", 0.3041, 0.6441, 0.6039], ["O", "4e", 0.387, 0.1062, 0.0974], ["O", "4e", 0.3971, 0.1663, 0.2977], ["O", "4e", 0.482, 0.6899, 0.849], ["O", "4e", 0.49, 0.0133, 0.7063]], "relaxed_in": "r²SCAN", "starting_structure": "a measured one from the Crystallography Open Database"}, "values": {"sites": {"Eu": {"isomer_shift_mm_per_s": -0.1, "quadrupole_coupling_mm_per_s": null}}}, "ground_state": {"method": "r²SCAN", "program": "dft", "energy_above_hull_meV_per_atom": 0, "magnetic_order": "ferromagnetic", "kind_of_order_is_decided_in_this_method": false}, "notes_on_the_results": {"notes": ["At Eu the calculation gives a quadrupole coupling eQVzz of +13.57 mm/s, from Vzz = +10.8 at 77° to its shortest bond (to O) and η = 0.62, with Vzz in 10²¹ V/m².", "No quadrupole coupling is given as a value, since the f shell isn't half full, and this calculation can't be relied on for which of its orbitals are filled.", "No hyperfine field is given, since in our tests at Eu and Gd its contact part was 3 to 8 times the whole measured field.", "The remaining notes are on the crystal's structure and ground state.", "Its Eu has a moment of about 6 μB, which marks it as trivalent, or nearly so. The real trivalent ion has no moment in its ground state, since its orbital moment, which is left out here, cancels its spin. r²SCAN also puts its one empty majority-spin 4f level at or just above the Fermi level, which closes any real gap or makes it far too narrow.", "The magnetic order is undecided, since the lowest states are too close to rank with confidence."]}, "run_times": {"this_property": ["r²SCAN single point with electric field gradients, 2 runs (72 atoms, spin-polarised): 8.4 min (72 k-points) and 18 min (120 k-points) on 16 vCPUs (AMD EPYC)."]}}